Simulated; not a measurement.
{"formula": "AgGaS2", "space_group": "I-42d", "property": "doping limits", "method": {"name": "r²SCAN supercells of the charged native defects, at one k-point, corrected for their size, and set against HSE06's band edges, with the energies of some that come near setting a limit from a larger supercell of 96 atoms", "program": "VASP 6.6.1, with our DFT code for the band edges and the permittivity, and pydefect 0.10.1 for the correction", "known_error": "Where two crystals' limits differed by 0.75 eV or more, the one with the lower value had reached the higher measured carrier density in 26 of 26 p-type pairs, mostly against three oxides, and 36 of 47 n-type ones, and in wide gaps the limits can be too hopeful by 0.7 eV or more."}, "notes": ["The limits are from vacancies of Ag, Ga and S; interstitial Ag, Ga and S; the antisites S on Ag, S on Ga, Ag on S, Ga on S, Ga on Ag and Ag on Ga. Net charges are in brackets, with any spin. With its electrons paired, each is taken at its usual charges, or, if it has none, at growing charges of both signs, up to one that is too great for it, and beyond 4 only as far as its ions' full charges lead. Unpaired electrons are tried where one of those states has a level for them. A listed state needn't be the defect's stable one anywhere in the gap, and at a high charge may include carriers that the host traps beside it. The supercell has 48 atoms, and its images lie 10.5 Å apart. There, at one mean-value k-point, away from Γ, VASP relaxed 113 defect structures with PBEsol, and then, with r²SCAN, each defect's best at each charge that it held. A relaxation stops, often at its first step in the second functional, once it is predicted to gain under 4 meV more in the first or 8 meV in the second, and that gain is counted. One that runs out of steps may have up to 50 meV left. The size correction (after Kumagai and Oba) uses a static permittivity of 9.0 to 9.1 by axis.", "A limit is the Fermi level at which the first of these native defects costs nothing, and says nothing of whether a dopant dissolves or is shallow.", "The remaining notes are on the crystal's structure and ground state.", "r²SCAN puts Cu's and Ag's filled d levels too high, so such a compound's gap is typically 0.6 to 1.1 eV too narrow, and can close."], "structure": {"cell": {"a": 5.756, "c": 10.392}, "sites": [["Ag", "4a", 0, 0, 0], ["Ga", "4b", 0, 0, 0.5], ["S", "8d", 0.2893, 0.25, 0.125]], "relaxed_in": "r²SCAN", "starting_structure": "a calculated one from the Materials Project"}, "values": {"host_band_gap_eV": 2.25, "p_type_limit_above_valence_band_eV": -0.15, "n_type_limit_below_conduction_band_eV": 0.61, "growth_for_these_limits": "the best for each doping"}, "ground_state": {"method": "r²SCAN", "program": "our DFT code", "energy_above_hull_meV_per_atom": 0, "magnetic_order": "none"}, "notes_on_the_results": {"notes": ["Aligned by the mean electrostatic potential, HSE06's valence-band top lies 0.49 eV below r²SCAN's, and its conduction-band bottom 0.22 eV above r²SCAN's, whose gap is 1.54 eV with the supercell's settings. The chemical potentials are bounded by the crystal's competing phases, calculated in our DFT code with r²SCAN at 0 K. Any lower form of its own formula is ignored.", "With r²SCAN, VASP also relaxed the defects that come within 0.2 eV of setting a limit in a larger supercell, of 96 atoms whose images lie 13.2 Å apart, and corrected them likewise. That changed their energies by −0.06 eV for Ga on Ag (2+), −0.02 eV for interstitial Ag (+) and +0.01 eV for the Ag vacancy (−). The results include those changes, while the structures and the other defects' energies are the first cell's. The first cell alone gave a p-type limit of −0.18 eV and an n-type limit of 0.61 eV. In our tests, doubling the cell once more moved such defects' pinning levels by 0.03 eV on average, either way, and by 0.16 at most.", "p-type limit: −0.15 eV, counted from the valence-band top into the gap, and so inside the band. Only with the Fermi level there would Ga on Ag (2+) cost nothing. By HSE06's edges that is too near the edge to tell whether p-type doping is hindered. This is in the growth that favours p-type doping most, with chemical potentials, counted from the elements at 0 K, of −0.17 eV for Ag, −2.30 eV for Ga and −0.04 eV for S, in equilibrium with solid AgS₂ (structure by analogy) and solid Ag₂S from the Materials Project. The limit depends on how stable solid AgS₂ really is, for which only a predicted structure was used.", "In that growth, with the Fermi level at the valence-band top, the formation energies, in the order in which the donors would pin it, are 0.30 eV for Ga on Ag (2+), 0.27 eV for interstitial Ag (+), 1.21 eV for the S vacancy (2+), 1.88 eV for interstitial Ga (3+), 2.11 eV for Ag on S (3+), 2.18 eV for S on Ga (2+, spin 1/2), 3.71 eV for Ga on S (3+), 2.53 eV for interstitial Ga (2+, spin 1/2), 1.36 eV for S on Ag (+), 3.32 eV for Ag on S (2+, spin 1/2), 1.71 eV for Ga on Ag (+, spin 1/2), 1.94 eV for S on Ga (+), 1.97 eV for Ag on S (+), 3.95 eV for Ga on S (2+, spin 1/2), 2.80 eV for the S vacancy (+, spin 1/2), 2.95 eV for interstitial Ga (+) and 4.11 eV for Ga on S (+). Where a defect costs more at a greater charge, by these energies it never takes that charge with the Fermi level in the gap. Ga on Ag (2+) has 4 S at 2.35 Å, where Ag had 4 S at 2.56 Å.", "n-type limit: 0.61 eV, counted from the conduction-band bottom into the gap. With the Fermi level there, the Ag vacancy (−) costs nothing. This is in the growth that favours n-type doping most, with chemical potentials, counted from the elements at 0 K, of 0.00 eV for Ag, −1.79 eV for Ga and −0.37 eV for S, in equilibrium with elemental Ag and solid Ag₂S from the Materials Project.", "In that growth, with the Fermi level at the conduction-band bottom, the formation energies, in the order in which the acceptors would pin it, are −0.61 eV for the Ag vacancy (−), −0.70 eV for Ag on Ga (2−), −0.15 eV for the Ga vacancy (3−), 0.14 eV for Ag on Ga (−, spin 1/2), 0.46 eV for the Ga vacancy (2−, spin 1/2), 1.66 eV for the S vacancy (2−), 2.01 eV for interstitial S (2−), 4.45 eV for Ag on S (3−), 1.71 eV for the S vacancy (−, spin 1/2), 3.58 eV for Ag on S (2−, spin 1/2), 5.51 eV for Ga on S (3−), 4.56 eV for Ga on S (2−, spin 1/2), 2.57 eV for Ag on S (−), 2.71 eV for interstitial S (−, spin 1/2) and 4.02 eV for Ga on S (−). Where a defect costs more at a greater charge, by these energies it never takes that charge with the Fermi level in the gap. For a lower form of Ag on S (3−) there is only a rough estimate from PBEsol, by which it would pin the Fermi level later. Around the Ag vacancy (−), its 4 nearest S (at first 2.56 Å away) move about 0.15 Å inwards.", "S on Ag (3+), S on Ag (2+), S on Ga (3+), Ga on S (5+) and Ga on S (4+) are left out, since each doesn't hold that charge here, and takes electrons from the valence band or from distant atoms. Whether a defect holds a charge was tested only in PBEsol or r²SCAN, so a state that is left out might be held with the Fermi level between r²SCAN's band edge and HSE06's. The p-type limit lies beyond r²SCAN's own band edge, so such a state could pin the Fermi level sooner. A hole or an electron in a wide orbital that is made of a band's own states is taken to move with that band's edge from r²SCAN to HSE06. The formation energies above include that change, which is 0.49 eV for S on Ga (2+, spin 1/2) and 0.22 eV for Ag on S (2−, spin 1/2).", "The remaining notes are on the crystal's structure and ground state.", "The crystal's relaxation began in space group Cc with 8 atoms in the primitive cell, and ended within 0.03 Å of the higher symmetry of space group I-42d."]}, "run_times": {"this_property": ["Our DFT code, r²SCAN single point, 2 runs (8 atoms): 5 s (60 k-points) and 11 s (245 k-points) on 4 vCPUs (AMD EPYC).", "Our DFT code, HSE06 single point with band energies (8 atoms, 60 k-points, bands at 5 k-points): 75 s on 16 vCPUs (AMD EPYC).", "Our DFT code, r²SCAN single point with band energies (8 atoms, 5×5×5 k-mesh, bands at 4 k-points): 12 s on 4 vCPUs (AMD EPYC).", "Our DFT code, r²SCAN DFPT Γ-point phonons, permittivity and Born charges with their ground state (8 atoms, 100 k-points, further k-points of its own for the field's response): 51 s on 16 vCPUs (AMD EPYC).", "pydefect, finite-size charge corrections, 148 runs: 2 to 4 s each on 4 vCPUs, summing to 6.0 min.", "Its runs, timed or not, include those on the perfect crystal, and any on an element, but not those behind its hull of competing phases."]}}